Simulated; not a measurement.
{"title": "First ligand exchange, on hydroxylated monoclinic HfO₂(-111), with 2.3 terminal OH and 2.3 bridging OH per nm²: SiMe₃(NC₄H₈) binds at O–H and loses NC₄H₈ as pyrrolidine", "sort": "first ligand exchange", "process": "Steps of this sort occur in an inhibitor's adsorption for area-selective deposition. These molecules and this surface are one of many combinations that were calculated for comparison, and need not be a working process.", "equation": "O–H* + SiMe₃(NC₄H₈) → O–SiMe₃* + pyrrolidine", "notation": "A star marks what is bound to the surface. Me is methyl and NC₄H₈ is pyrrolidino.", "surface": "hydroxylated monoclinic HfO₂(-111), with 2.3 terminal OH and 2.3 bridging OH per nm²", "molecules": ["SiMe₃(NC₄H₈), trimethyl(pyrrolidino)silane", "pyrrolidine"], "series": [{"series": "on several surfaces: SiMe₃(NC₄H₈) binds at X–H and loses NC₄H₈ as pyrrolidine", "what_changes": "the surface", "here": "hydroxylated monoclinic HfO₂(-111), with 2.3 terminal OH and 2.3 bridging OH per nm²"}, {"series": "on hydroxylated monoclinic HfO₂(-111), with 2.3 terminal OH and 2.3 bridging OH per nm²: SiMe₃L binds at O–H and loses L as HL", "what_changes": "the ligand L", "here": "NC₄H₈"}], "method": {"slab": "The slab was cut from the bulk crystal, with 3 trilayers, of which the lowest is held. Water was split on it, at places that were sought with the learned potential PET-MAD and ranked in r²SCAN+rVV10. Its back has the same ending, which is held too. The cell has r²SCAN+rVV10's own lattice constants. A terminal OH can lean over to bridge two Hf at almost no change of energy, so an adsorbate can move it. On the like face of ZrO₂ every OH is bridging. For this record DFT relaxed all but the 45 held atoms of the slab's 126 (Hf₃₆H₁₂O₇₈), in a periodic cell of 11.87 by 12.09 Å at 114° (1.31 nm²) that is 30 Å high.", "dft": "Plane-wave PAW DFT in our DFT code, with a cutoff of 540 eV (around which the plane waves fade out), the Γ point alone, Gaussian smearing of 0.01 eV and a dipole correction. Each gas is one molecule in a box, at the same cutoff. Structures were converged on r²SCAN+rVV10's own forces, to 0.03 eV/Å unless a doubt says otherwise, by our optimiser, in which a learned potential only chooses the next point. Each energy is then a single point with a search for lower electronic states, magnetic ones included. The values in HSE06-D3(BJ), rev-vdW-DF2, RPBE and ωB97M-V are such single points on r²SCAN+rVV10's structures, and not those methods' own minima or saddles. RPBE has no dispersion term, so can put a state that dispersion binds, as it does a large adsorbed molecule, far too high. The values on a finer k-mesh are single points on the same structures. VASP 6.6.1 repeated r²SCAN+rVV10's single points, with its own PAW datasets and a cutoff of 600 eV.", "search": "Paths were searched with the potential PET-MAD (PET-MAD-S 1.6, learned from r²SCAN without spin), with D3(BJ) added. From 8 choices of reacting atoms it relaxed 196 poses with the bonds half made, tried to climb from 37 of them to saddles, and drove the bonds from 20 other starts, and found 29 paths, repeats included. The choices were of these sorts: at an OH bonded to one Hf, with that group's own hydrogen; at an OH bonded to two Hf, with that group's own hydrogen; at an OH bonded to two Hf, with the proton of a neighbour, an OH bonded to one Hf; at an OH bonded to one Hf, with the proton of a neighbour, an OH bonded to two Hf; at an O atom bonded to three Hf, with the proton of a neighbour, an OH bonded to two Hf; at an O atom bonded to three Hf, with the proton of a neighbour, an OH bonded to one Hf. A second learned potential made 148 further searches for saddles and relaxed 200 poses of the adsorbed gas. 6 of the lowest paths were then tried in DFT. The record gives one that runs downhill from the gas if there is one, and otherwise the lowest, preferring those without side reactions. Each saddle has a negative curvature in DFT, and was followed down on both sides. A lower path, or another reaction altogether, may exist. Any barrier between the gas and the path's start wasn't searched for in DFT.", "zero_point_terms": "They are harmonic, from the vibrations of 10 atoms at and around the reacting bonds, with all the others held. Each is for r²SCAN+rVV10's own states, and needn't suit a method whose value is between others. None is given for a value whose free molecule isn't wholly among those atoms.", "warnings": "The optimiser's points go through the program's interface for dynamics, which can warn of a trajectory's energy whenever the search jumps to an unrelated structure. A real change of electronic state at a given structure shows against its single point, and is then listed as a doubt."}, "known_errors": ["This sort of step missed our check against measurements. Against 4 measured apparent activation energies, of silanes with silica's OH and of water with Al–CH₃, with zero-point terms added, r²SCAN+rVV10 was off by 0.27 eV on average (31% of their mean size), and too low in 2. On the same structures the error was 0.26 eV (30%) in HSE06-D3(BJ), 0.28 eV (33%) in rev-vdW-DF2, 0.48 eV (56%) in RPBE. Of 5 differences over 0.3 eV between those cases, r²SCAN+rVV10 had the right sign in 3, and was off by 0.45 eV (55%) on average. One reference was measured in supercritical CO₂, and one is our slope through two measured rates. No barrier of a metal precursor, or on a nitride, was checked. As a rough test of energies, one molecule's ligand exchanges in r²SCAN+rVV10 released this share of a whole cycle's measured heat, which includes the film's condensation: 72% for Al₂O₃.", "In 97 random steps of this kind, searched with one potential, a second search with twice the tries found a path more than 0.1 eV lower, or one with no barrier, in 16, where barriers averaged 0.9 eV. Three slower ones hadn't ended, and neither search can find a mechanism that wasn't among its routes.", "On our structures, mostly of non-metals, VASP's single points repeated 133 of r²SCAN+rVV10's barriers to 0.008 eV on average (1% of their mean size), and 159 reaction energies to 0.012 eV (1%). A finer k-mesh moved such values by under 0.01 eV on average (under 1%), and by 0.17 eV at most.", "Energies are electronic ones, extrapolated to no smearing, with no zero-point, thermal or entropy terms and no spin–orbit coupling. They hold for this slab and coverage, and the slab's size wasn't varied for this case."], "doubts": ["Some of these results are doubtful; see the notes after them."], "reacting_bonds": {"site_and_mechanism": "at an OH bonded to one Hf, with that group's own hydrogen", "bonds_to_form": ["H124–N143", "Si127–O121"], "bonds_to_break": ["O121–H124"], "bonds_free_to_break_or_stay": ["Si127–N143"]}, "outcome": "One saddle was found on the path.", "values": [{"quantity": "barrier", "definition": "The energy of the saddle less that of the adsorbed complex. The path itself starts 0.39 eV above the latter, and no barrier between those two was calculated.", "eV": {"r²SCAN+rVV10": 1.13, "HSE06-D3(BJ)": 1.12, "rev-vdW-DF2": 0.91, "RPBE": 0.44, "ωB97M-V": 1.26, "r²SCAN+rVV10 on a finer k-mesh": 1.13, "r²SCAN+rVV10 in VASP": 1.16}, "agreement": "The slab's 4 methods with dispersion span 0.35 eV, or 31% of r²SCAN+rVV10's value.", "zero_point_term_to_add_eV": {"r²SCAN+rVV10": 0.03}}, {"quantity": "saddle's energy from the gas", "definition": "The energy of the saddle less that of the reactants apart. It's negative where the saddle lies below the gas's level.", "eV": {"r²SCAN+rVV10": -0.25, "HSE06-D3(BJ)": -0.35, "rev-vdW-DF2": -0.16, "RPBE": 1.26, "ωB97M-V": -0.24, "r²SCAN+rVV10 on a finer k-mesh": -0.25, "r²SCAN+rVV10 in VASP": -0.25}, "agreement": "The slab's 4 methods with dispersion agree on the sign, and span 0.19 eV, or 76% of r²SCAN+rVV10's value. RPBE, without dispersion, has the opposite sign to r²SCAN+rVV10."}, {"quantity": "reverse barrier", "definition": "The energy of the saddle less that of the path's end.", "eV": {"r²SCAN+rVV10": 1.36, "HSE06-D3(BJ)": 1.43, "rev-vdW-DF2": 1.13, "RPBE": 1.03, "ωB97M-V": 1.46, "r²SCAN+rVV10 on a finer k-mesh": 1.36, "r²SCAN+rVV10 in VASP": 1.37}, "agreement": "The slab's 4 methods with dispersion span 0.33 eV, or 24% of r²SCAN+rVV10's value.", "zero_point_term_to_add_eV": {"r²SCAN+rVV10": -0.03}}, {"quantity": "largest rise", "definition": "Each method's own largest rise from one state to a later one, between the reactants and the products, among the states that it calculated. In r²SCAN+rVV10 it's from the adsorbed complex to the saddle.", "eV": {"r²SCAN+rVV10": 1.13, "HSE06-D3(BJ)": 1.12, "rev-vdW-DF2": 0.91, "RPBE": 1.26, "ωB97M-V": 1.26, "r²SCAN+rVV10 on a finer k-mesh": 1.13, "r²SCAN+rVV10 in VASP": 1.16}, "agreement": "The slab's 4 methods with dispersion span 0.35 eV, or 31% of r²SCAN+rVV10's value.", "zero_point_term_to_add_eV": {"r²SCAN+rVV10": 0.03}}, {"quantity": "adsorption energy", "definition": "The energy of the adsorbed complex less that of the reactants apart. It's negative where the gas binds, before it reacts. Only places near the reacting sites were searched.", "eV": {"r²SCAN+rVV10": -1.38, "HSE06-D3(BJ)": -1.46, "rev-vdW-DF2": -1.07, "RPBE": 0.83, "ωB97M-V": -1.5, "r²SCAN+rVV10 on a finer k-mesh": -1.38, "r²SCAN+rVV10 in VASP": -1.41}, "agreement": "The slab's 4 methods with dispersion agree on the sign, and span 0.43 eV, or 31% of r²SCAN+rVV10's value. RPBE, without dispersion, has the opposite sign to r²SCAN+rVV10."}, {"quantity": "reaction energy", "definition": "The energy of the products apart less that of the reactants apart. It's negative where the step releases energy. The surface after was relaxed from this path's end, and may not be in its lowest form.", "eV": {"r²SCAN+rVV10": -1.01, "HSE06-D3(BJ)": -1.14, "rev-vdW-DF2": -0.85, "RPBE": -0.41, "ωB97M-V": -1.06, "r²SCAN+rVV10 on a finer k-mesh": -1.01, "r²SCAN+rVV10 in VASP": -1.01}, "agreement": "The slab's 4 methods with dispersion agree on the sign, and span 0.29 eV, or 29% of r²SCAN+rVV10's value. RPBE, without dispersion, has the same sign as r²SCAN+rVV10."}, {"quantity": "reaction energy before anything leaves", "definition": "The energy of the path's end less that of the reactants apart.", "eV": {"r²SCAN+rVV10": -1.61, "HSE06-D3(BJ)": -1.78, "rev-vdW-DF2": -1.29, "RPBE": 0.23, "ωB97M-V": -1.69, "r²SCAN+rVV10 on a finer k-mesh": -1.61, "r²SCAN+rVV10 in VASP": -1.62}, "agreement": "The slab's 4 methods with dispersion agree on the sign, and span 0.49 eV, or 30% of r²SCAN+rVV10's value. RPBE, without dispersion, has the opposite sign to r²SCAN+rVV10."}, {"quantity": "desorption energy of what leaves", "definition": "The energy of the products apart less that of the path's end. It includes the surface's relaxation afterwards, and no barrier to it was searched for.", "eV": {"r²SCAN+rVV10": 0.59, "HSE06-D3(BJ)": 0.63, "rev-vdW-DF2": 0.43, "RPBE": -0.64, "ωB97M-V": 0.64, "r²SCAN+rVV10 on a finer k-mesh": 0.6, "r²SCAN+rVV10 in VASP": 0.61}, "agreement": "The slab's 4 methods with dispersion agree on the sign, and span 0.21 eV, or 36% of r²SCAN+rVV10's value. RPBE, without dispersion, has the opposite sign to r²SCAN+rVV10."}], "notes": ["A separate search over sites and conformers found no product of this equation alone that lies more than 0.05 eV below this path's.", "No rate is given, since the barrier or the vibrations that were calculated don't support one."], "states": {"about": "All of these are r²SCAN+rVV10's, unless a key names another method. An atom's number is its place in the cell, and a bonded neighbour is any atom within about 1.3 times the sum of the covalent radii, which at a saddle can be a mere contact. Energies count from the surface before the step, with any arriving gas far away. An imaginary wavenumber is from DFT's curvature along a direction that the optimiser's model gave, so its size is a lower limit. Stiff vibrations are the harmonic ones above 1300 cm⁻¹, of the atoms around the reacting bonds alone. A slab's gap and edges are those of the whole thin slab at its k-points, surface states and underside included, so they aren't the material's own. Where a molecule has no bound empty level, its LUMO is a state of its box. The dipole is the whole cell's, and is positive where its positive end is on top.", "in_order": [{"state": "the surface before the step", "is": "a minimum", "lengths_Å": {"O121–H124": 0.96}, "stiff_vibrations_per_cm": [3840], "bonded_neighbours_Å": {"O121": "H124 0.96, Hf97 2.03", "H124": "O121 0.96"}, "bader_charges_e": {"O121": -1.25, "H124": 0.57}, "gap_eV": {"r²SCAN+rVV10": 4.86, "HSE06-D3(BJ)": 5.98}, "band_edges_from_the_vacuum_eV": {"r²SCAN+rVV10": {"highest_filled": -7.01, "lowest_empty": -2.15}, "HSE06-D3(BJ)": {"highest_filled": -7.74, "lowest_empty": -1.76}}, "dipole_e_Å": 0.01}, {"state": "the arriving gas", "is": "a molecule of SiC₇H₁₇N", "lengths_Å": {"Si127–N143": 1.73}, "bonded_neighbours_Å": {"Si127": "N143 1.73, C132 1.87, C128 1.87, C136 1.88", "N143": "C142 1.46, C144 1.46, Si127 1.73"}, "bader_charges_e": {"Si127": 3.02, "N143": -1.5}, "homo_lumo_gap_eV": {"r²SCAN+rVV10": 4.8, "HSE06-D3(BJ)": 5.15}}, {"state": "the adsorbed complex", "is": "a minimum off the path, the lowest that was found with the gas whole, which may lie at another site", "energy_eV": -1.38, "lengths_Å": {"Si127–N143": 1.83, "N143–Hf108": 2.51, "C144–Hf108": 3.25}, "stiff_vibrations_per_cm": [3823], "bonded_neighbours_Å": {"Hf108": "O95 2.07, O82 2.09, O115 2.16, O110 2.16, O87 2.18, O113 2.22, N143 2.51", "Si127": "N143 1.83, C128 1.87, C132 1.87, C136 1.88", "N143": "C144 1.51, C142 1.52, Si127 1.83, Hf108 2.51", "C144": "H151 1.09, H152 1.09, N143 1.51, C140 1.52"}, "bader_charges_e": {"Hf108": 2.73, "Si127": 2.98, "N143": -1.44, "C144": 0.32, "sum over the atoms from the gas": 0.07}, "gap_eV": {"r²SCAN+rVV10": 4.78, "HSE06-D3(BJ)": 5.85}, "dipole_e_Å": 0.5, "other_bonds_since_the_reactants": "Hf108–N143 formed"}, {"state": "the path's start", "is": "a minimum", "energy_eV": -0.99, "lengths_Å": {"H124–N143": 2.01, "Si127–O121": 3.59, "O121–H124": 0.98, "Si127–N143": 1.74}}, {"state": "the saddle", "is": "a saddle", "energy_eV": -0.25, "lengths_Å": {"H124–N143": 1.05, "Si127–O121": 2.47, "O121–H124": 1.72, "Si127–N143": 1.87}, "angles_deg": {"O121–H124–N143": 127, "Si127–N143–H124": 97, "H124–O121–Si127": 62, "N143–Si127–O121": 68}, "imaginary_wavenumber_per_cm": 93, "stiff_vibrations_per_cm": [1488, 2970], "bonded_neighbours_Å": {"O121": "Hf97 1.90", "H124": "N143 1.05", "Si127": "C128 1.86, C132 1.87, C136 1.89, N143 1.87", "N143": "H124 1.05, C144 1.49, C142 1.51, Si127 1.87"}, "bader_charges_e": {"O121": -1.28, "H124": 0.5, "Si127": 2.97, "N143": -1.35}, "gap_eV": {"r²SCAN+rVV10": 4.06, "HSE06-D3(BJ)": 5.12}, "dipole_e_Å": 0.66}, {"state": "the path's end", "is": "a minimum", "energy_eV": -1.61, "lengths_Å": {"H124–N143": 1.02, "Si127–O121": 1.64, "O121–H124": 2.69, "Si127–N143": 3.42}, "stiff_vibrations_per_cm": [1470, 3433], "bonded_neighbours_Å": {"O121": "Si127 1.64, Hf97 1.99", "H124": "N143 1.02", "Si127": "O121 1.64, C128 1.86, C136 1.86, C132 1.89", "N143": "H124 1.02, C142 1.46, C144 1.47"}, "bader_charges_e": {"O121": -1.52, "H124": 0.36, "Si127": 3.06, "N143": -1.02}, "gap_eV": {"r²SCAN+rVV10": 3.24, "HSE06-D3(BJ)": 4.36}, "dipole_e_Å": 0.04}, {"state": "the surface after the step", "is": "a minimum", "lengths_Å": {"Si127–O121": 1.64}, "bonded_neighbours_Å": {"O121": "Si127 1.64, Hf97 2.00", "Si127": "O121 1.64, C136 1.86, C128 1.87, C132 1.88"}, "bader_charges_e": {"O121": -1.53, "Si127": 3.06}, "gap_eV": {"r²SCAN+rVV10": 4.53, "HSE06-D3(BJ)": 5.62}, "band_edges_from_the_vacuum_eV": {"r²SCAN+rVV10": {"highest_filled": -6.56, "lowest_empty": -2.02}, "HSE06-D3(BJ)": {"highest_filled": -7.26, "lowest_empty": -1.63}}, "dipole_e_Å": 0.11}, {"state": "the leaving gas", "is": "a molecule of C₄H₉N", "lengths_Å": {"H124–N143": 1.02}, "stiff_vibrations_per_cm": [1446, 3473], "bonded_neighbours_Å": {"H124": "N143 1.02", "N143": "H124 1.02, C142 1.47, C144 1.47"}, "bader_charges_e": {"H124": 0.33, "N143": -1.0}, "homo_lumo_gap_eV": {"r²SCAN+rVV10": 5.29, "HSE06-D3(BJ)": 5.73}}]}, "structures": {"about": "Positions in Å of the reacting groups and the atoms that hold them, with the vacuum along +z. The slab is periodic in its plane, so two bonded atoms may be printed a cell apart. The minima and saddles are r²SCAN+rVV10's.", "the path's start": "Hf97 8.26 9.27 14.83; O121 8.00 8.67 16.74; H124 8.74 8.62 17.37; Si127 9.69 10.12 19.55; C128 10.29 11.19 18.14; H129 9.66 10.93 17.28; H130 10.17 12.26 18.30; H131 11.35 10.99 17.92; C132 7.86 10.38 19.83; H133 7.31 10.11 18.93; H134 7.49 9.78 20.66; H135 7.65 11.43 20.06; C136 10.66 10.49 21.11; H137 10.50 11.52 21.43; H138 10.37 9.84 21.93; H139 11.73 10.36 20.94; C140 10.98 6.62 18.14; C141 10.01 6.10 19.20; C142 9.23 7.35 19.65; N143 9.91 8.49 19.00; C144 11.25 8.04 18.59; H145 11.87 6.01 17.98; H146 10.40 6.67 17.21; H147 9.35 5.32 18.82; H148 10.57 5.67 20.04; H149 8.18 7.33 19.34; H150 9.24 7.43 20.75; H151 11.96 8.03 19.44; H152 11.66 8.67 17.80", "the saddle": "Hf97 8.22 9.25 14.90; O121 7.96 8.71 16.70; H124 9.48 8.42 17.45; Si127 8.19 9.25 19.10; C128 8.23 10.99 18.45; H129 7.50 11.16 17.66; H130 8.05 11.71 19.26; H131 9.21 11.24 18.03; C132 6.58 8.31 19.10; H133 5.90 8.75 18.38; H134 6.72 7.27 18.80; H135 6.11 8.31 20.09; C136 8.67 9.38 20.93; H137 7.83 9.82 21.47; H138 8.87 8.41 21.40; H139 9.53 10.03 21.10; C140 11.90 7.56 18.37; C141 11.08 6.32 18.75; C142 9.61 6.80 18.73; N143 9.66 8.28 18.47; C144 11.04 8.72 18.83; H145 12.89 7.56 18.84; H146 12.07 7.63 17.30; H147 11.26 5.50 18.06; H148 11.34 5.97 19.75; H149 9.02 6.34 17.93; H150 9.11 6.62 19.68; H151 11.09 8.85 19.91; H152 11.27 9.66 18.34", "the path's end": "Hf97 8.26 9.31 14.84; O121 8.04 9.16 16.81; H124 10.59 8.88 17.63; Si127 7.47 9.90 18.16; C128 8.55 11.34 18.66; H129 8.60 12.08 17.86; H130 8.15 11.84 19.54; H131 9.56 10.98 18.89; C132 5.76 10.62 17.80; H133 5.85 11.50 17.15; H134 5.06 9.88 17.40; H135 5.30 10.99 18.72; C136 7.27 8.67 19.55; H137 6.65 9.09 20.35; H138 6.78 7.75 19.21; H139 8.24 8.40 19.97; C140 12.70 7.39 18.60; C141 11.54 6.44 18.23; C142 10.28 7.19 18.67; N143 10.61 8.62 18.61; C144 11.99 8.67 19.10; H145 13.36 6.97 19.35; H146 13.30 7.61 17.71; H147 11.54 6.26 17.15; H148 11.64 5.45 18.67; H149 9.40 6.97 18.06; H150 10.04 6.93 19.71; H151 11.96 8.69 20.19; H152 12.47 9.59 18.76"}, "notes_on_the_results": {"doubts": ["Another proposed path, which might be lower, came to nothing in DFT. The path has a hump, at which no saddle was found.", "In the adsorbed complex, from which the barrier counts, the gas is bonded to Hf108 and not to the reacting site. It binds there by 1.38 eV in r²SCAN+rVV10, so much of that value may be its release, and not the reaction's own barrier."]}, "run_times": ["search for the step's paths with the learned potential PET-MAD and D3(BJ) (152 atoms): 7,858 s on 16 vCPUs (AMD EPYC).", "first guesses at the step's saddles with the learned potential PET-MAD and D3(BJ) (152 atoms): 855 s on 16 vCPUs (AMD EPYC).", "searches for saddles and their ends with a learned potential, and not DFT, 3 runs (152 atoms): 32 to 439 s each on one shared H100.", "relaxations with a learned potential, and not DFT, 2 runs (138 to 152 atoms): 26 to 51 s each on one shared H100.", "checks of the proposed structures with the learned potential PET-MAD and D3(BJ), 2 runs (152 atoms): 163 to 332 s each on 8 vCPUs (AMD EPYC).", "r²SCAN+rVV10 relaxation in our DFT code, with the learned potential PET-MAD choosing the steps, 10 runs (126 to 152 atoms): 46 to 186 s each on 16 vCPUs (AMD EPYC, Intel Xeon).", "r²SCAN+rVV10 single point in our DFT code, with a search for lower electronic states, 14 runs (126 to 152 atoms): 105 to 404 s each on 16 vCPUs (AMD EPYC, Intel Xeon).", "r²SCAN+rVV10 relaxation of a molecule in our DFT code, with the learned potential PET-MAD choosing the steps, 3 runs (14 to 26 atoms): 25 to 70 s each on 8 vCPUs (AMD EPYC).", "r²SCAN+rVV10 single point of a molecule in our DFT code, with a search for lower electronic states, 5 runs (14 to 26 atoms): 22 to 56 s each on 8 vCPUs (AMD EPYC).", "r²SCAN+rVV10 search for saddles and their ends in our DFT code, with the learned potential PET-MAD choosing the steps (152 atoms): 9,761 s on 16 vCPUs (AMD EPYC).", "search for the lowest product with the learned potential PET-MAD and D3(BJ) (152 atoms): 836 s on 16 vCPUs (AMD EPYC).", "rev-vdW-DF2 single point of a molecule in our DFT code, with a search for lower electronic states, 2 runs (14 to 26 atoms): 32 to 54 s each on 8 vCPUs (AMD EPYC, Intel Xeon).", "RPBE single point of a molecule in our DFT code, with a search for lower electronic states, 2 runs (14 to 26 atoms): 15 to 33 s each on 8 vCPUs (AMD EPYC, Intel Xeon).", "HSE06-D3(BJ) single point of a molecule in our DFT code, with a search for lower electronic states (26 atoms): 10 s on one H200.", "ωB97M-V single point of a molecule in our DFT code, with a search for lower electronic states (26 atoms): 15 s on one H200.", "HSE06-D3(BJ) single point of a molecule in our DFT code, with a search for lower electronic states (14 atoms): 29 s on 8 vCPUs (AMD EPYC).", "ωB97M-V single point of a molecule in our DFT code, with a search for lower electronic states (14 atoms): 82 s on 8 vCPUs (AMD EPYC).", "rev-vdW-DF2 single point in our DFT code, with a search for lower electronic states (126 atoms): 72 s on 16 vCPUs (AMD EPYC).", "RPBE single point in our DFT code, with a search for lower electronic states (126 atoms): 60 s on 16 vCPUs (AMD EPYC).", "HSE06-D3(BJ) single point in our DFT code, with a search for lower electronic states (126 atoms): 18 s on one H200.", "ωB97M-V single point in our DFT code, with a search for lower electronic states (126 atoms): 56 s on one H200.", "rev-vdW-DF2 single points on 4 structures in our DFT code, with a search for lower electronic states (152 atoms): 393 s on 16 vCPUs (Intel Xeon).", "RPBE single points on 4 structures in our DFT code, with a search for lower electronic states (152 atoms): 386 s on 16 vCPUs (AMD EPYC).", "HSE06-D3(BJ) single points on 4 structures in our DFT code, with a search for lower electronic states (152 atoms): 84 s on one H200.", "ωB97M-V single points on 4 structures in our DFT code, with a search for lower electronic states (152 atoms): 215 s on one H200.", "r²SCAN+rVV10 single points on 4 structures in our DFT code, with a search for lower electronic states (152 atoms): 2,306 s on 16 vCPUs (AMD EPYC).", "r²SCAN+rVV10 force constants by finite differences in our DFT code, 5 runs (126 to 152 atoms): 236 to 1,320 s each on 16 vCPUs (AMD EPYC).", "r²SCAN+rVV10 force constants by finite differences in our DFT code, 2 runs (14 to 26 atoms): 116 to 711 s each on 8 vCPUs (AMD EPYC, Intel Xeon)."]}